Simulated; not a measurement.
{"step": "cyclo[C(C)CCC(C)CHCH]* → CCCHCHC(C)CC*", "face": "Ru(10-15)", "about": "Part of a network of reactions for the thermal atomic layer deposition of Ru on itself. The slab was cut from the crystal at rev-vdW-DF2's lattice (a = 2.711, c = 4.276 Å), and is 7.2 Å thick, with its lowest 50% of atoms held. It has narrow (0001) terraces, between steps of both close-packed sorts. In rev-vdW-DF2's tests of this slab with Cl, CO and an adatom, a finer k-mesh than the energies' moved an energy of adsorption by up to 0.01 eV (0.6%), a wider cell (where the site was the same) by 0.01 eV (0.6%), and more held layers by 0.13 eV (7.0%), where the percentages are of those energies' mean size.", "method": "Plane-wave PAW DFT in our DFT code. rev-vdW-DF2 made the structures and vibrations, from starts that learned potentials proposed, and r²SCAN+rVV10, optB88-vdW and RPBE are single points on those structures. optB88-vdW is close kin to rev-vdW-DF2, so their agreement shows little, and RPBE has no dispersion, so it binds large fragments too weakly. A star marks what is adsorbed. Each fragment is alone in its cell on a clean face, where a film that grows is crowded and rough. Energies are electronic, with no zero-point energy unless they say so. The slab is Ru80, with its lowest 40 atoms held, in a cell of 1.35 nm² by 25 Å, with a dipole correction. Its k-mesh is 2×2 shifted for structures and 3×3 for energies, which are extrapolated from a Gaussian smearing of 0.2 eV. Each energy had a search for lower electronic states. rev-vdW-DF2's also tested for a magnet, and the other methods have spin only where it found one. Wavenumbers are with the slab held still, so by the reduced mass the stretch of a bond to one of its atoms is too low, by up to about half where that atom is much the lighter. Reactants and products are each at their lowest found, and apart, from runs that aren't among those timed here. Atoms count as bonded within 1.22 times the sum of their covalent radii plus 0.1 Å, and hollows of different stacking aren't told apart.", "search": "The learned potential PET-MAD began 18 scans and 40 guesses with the bonds half made, and refined the lowest, which it also tried at 24 other places. Another learned potential climbed from 32 copies of the lowest tops. DFT tried 2 of the lowest paths, and a lower one may exist. Moves between sites and conformers are taken to be faster than the step. One calculator jumped between all these structures, which is the likely cause of any warning on its trajectory's energy.", "known_errors": ["Against 15 barriers of small molecules on Ru, Rh, Ir and NiAl, derived from measurements (three are those of functionals that match molecular beams, one of them RPBE), the mean absolute error was 0.41 eV (46% of the mean size) in rev-vdW-DF2, 0.50 (55%) in r²SCAN+rVV10, 0.35 (39%) in optB88-vdW and 0.16 (18%) in RPBE. On average rev-vdW-DF2 put the 7 from the gas 0.56 eV (77%) too low, the 5 splittings on the surface 0.29 eV (31%) too low and the 3 recombinations 0.28 eV (22%) too high. In rev-vdW-DF2, 29 differences between them of over 0.2 eV (0.87 on average) were 58% off, and 86% had the right sign. So rev-vdW-DF2 missed our pass mark (0.2 eV and 25%, with differences under 50% off and 85% right in sign). RPBE met it. Trends between faces are barely tested. No measured case had a halogen, a precursor or a large ligand, or was on Mo or a silicide.", "A random 162 steps were searched again on PET-MAD alone, about three times as hard and from another seed. In rev-vdW-DF2 its top was over 0.1 eV lower (about 14% of a typical barrier) in 24, and that much higher in 11. Only 10 of the lower ones were converged saddles that lead to the products, and those were at most 0.5 eV lower.", "As a test of the program alone, VASP made r²SCAN+rVV10 single points on the same structures for 1099 steps of smaller fragments without spin. Its barriers differed from our DFT code's by a mean 0.004 eV (0.6% of their mean size), and by at most 0.03."], "outcome": "The top is a saddle that was converged on DFT's forces, with a negative curvature along its mode. DFT relaxations from its two sides gave the structures before and after it. Those could stop at 0.05 eV/Å, so either may be a shelf and no true minimum.", "top_above_the_reactants_eV": {"rev-vdW-DF2": 1.17, "r²SCAN+rVV10": 1.28, "optB88-vdW": 1.09, "RPBE": 1.05, "range": "0.23 eV, 20% of their mean size (0.19 eV without RPBE)"}, "reaction_energy_eV": {"rev-vdW-DF2": -0.56, "r²SCAN+rVV10": -0.59, "optB88-vdW": -0.65, "RPBE": -0.66, "range": "0.10 eV, 16% of their mean size (0.09 eV without RPBE)", "signs": "agree"}, "rates": {"about": "By transition-state theory, at kT/h over the highest in free energy of the top and the two sides, with no tunnelling, diffusion or count of equivalent paths. Where two fragments meet, a constant is per site, and is to be multiplied by both coverages. The adsorbate's atoms vibrate harmonically on a rigid slab, with imaginary modes and those under 50 cm⁻¹ raised to that, which understates the entropy of what is loosely bound.", "°C": [200, 300, 400], "forward": {"rev-vdW-DF2_zero_point_change_to_the_top_eV": -0.04, "rev-vdW-DF2_prefactor_over_the_top_at_300_°C_per_s": "3.1e+13", "log10_rate_constant_per_s": {"rev-vdW-DF2": [1.3, 3.5, 5.1], "r²SCAN+rVV10": [0.2, 2.6, 4.3], "optB88-vdW": [2.2, 4.2, 5.7], "RPBE": [2.7, 4.7, 6.0], "range": [2.5, 2.1, 1.7], "range_without_RPBE": [2.0, 1.6, 1.4]}}, "backward": {"rev-vdW-DF2_zero_point_change_to_the_top_eV": -0.03, "rev-vdW-DF2_prefactor_over_the_top_at_300_°C_per_s": "2.1e+13", "log10_rate_constant_per_s": {"rev-vdW-DF2": [-4.9, -1.7, 0.6], "r²SCAN+rVV10": [-6.2, -2.8, -0.3], "optB88-vdW": [-5.0, -1.7, 0.5], "RPBE": [-4.5, -1.3, 0.9], "range": [1.7, 1.5, 1.2], "range_without_RPBE": [1.3, 1.1, 0.9]}}}, "in_rev-vdW-DF2": {"apart": {"cyclo[C(C)CCC(C)CHCH]*": "C to 4 Ru (×2); C to 2 Ru (×4); C to 1 Ru (×2)", "CCCHCHC(C)CC*": "C to 3 Ru (×2); C to 2 Ru; C to 1 Ru (×4); C to 4 Ru"}, "along_the_path": {"before": {"eV_against_the_top_on_the_structures_mesh": -0.85, "parting_C4–C5_Å": 1.45, "bonded": "C to 3 Ru; C to 1 Ru (×4); C to 2 Ru (×3)"}, "top": {"eV_against_the_top_on_the_structures_mesh": 0.0, "parting_C4–C5_Å": 1.91, "bonded": "C to 3 Ru; C to 1 Ru; C to 2 Ru (×2); C to 4 Ru (×2)"}, "after": {"eV_against_the_top_on_the_structures_mesh": -0.86, "parting_C4–C5_Å": 2.96, "bonded": "C to 3 Ru; C to 1 Ru; C to 2 Ru (×3); C to 4 Ru"}}, "at_the_top": {"bonds_to_the_slab_Å": {"C1–Ru(s)": [1.98, 2.06, 2.14], "C2–Ru(s)": [2.22], "C3–Ru(s)": [2.03, 2.38], "C4–Ru(s)": [2.03, 2.12, 2.21, 2.47], "C5–Ru(s)": [2.22, 2.37], "C6–Ru(s)": [2.01, 2.13, 2.26, 2.31]}, "own_bonds_Å": {"C1–C2": 1.46, "C2–C3": 1.43, "C3–C4": 1.39, "C4–C5": 1.91, "C5–C6": 1.38, "C5–C7": 1.44, "C2–C9": 1.46, "C7–C9": 1.37}, "bader_charge_e": -1.76, "bader_charges_e": {"C1": -0.48, "C2": -0.05, "C3": -0.23, "C4": -0.45, "C5": -0.21, "C6": -0.46, "C7": 0.01, "C9": -0.01}, "work_function_eV": {"clean": 4.87, "with_it": 4.65}, "d_band_centre_of_the_bonded_atoms_when_clean_eV": -1.44, "largest_move_of_a_slab_atom_Å": 0.17, "wavenumbers_cm-1": "340i 114 209 230 246 272 298 348 360 387 393 447 511 557 566 632 723 782 854 891 943 1109 1180 1204 1323 1384 1413 1464 3058 3086", "structure_Å": "C1 0.00 0.00 0.80; C2 1.19 -0.71 1.25; C3 2.33 -0.46 0.43; C4 3.53 -1.16 0.31; C5 3.10 -2.95 0.84; C6 3.76 -3.99 0.21; C7 2.21 -2.85 1.97; H8 2.22 -3.70 2.65; C9 1.28 -1.85 2.16; H10 0.56 -1.94 2.97; Ru(s) 0.23 1.41 -0.68; Ru(s) 0.49 -1.39 -0.75; Ru(s) -1.81 -0.27 0.03; Ru(s) 2.55 0.28 -1.45; Ru(s) 2.88 -2.50 -1.32; Ru(s) 4.86 0.43 -0.10; Ru(s) 5.19 -2.27 -0.05; Ru(s) 3.17 -5.18 -1.45; Ru(s) 5.48 -4.98 -0.13"}}, "run_times": ["a search for a fragment's poses with the learned potential PET-MAD (90 atoms): 673 s on 16 vCPUs (AMD EPYC).", "a search for a step's saddles with the learned potential PET-MAD (90 atoms): 1,203 s on 16 vCPUs (Intel Xeon).", "rev-vdW-DF2 search for a saddle and its ends in our DFT code, with the learned potential PET-MAD choosing the steps (90 atoms): 832 s on 16 vCPUs (AMD EPYC).", "rev-vdW-DF2 relaxation of a slab in our DFT code (80 atoms): 45 s on 16 vCPUs (AMD EPYC).", "rev-vdW-DF2 single point on a slab in our DFT code, with a search for lower electronic states, 3 runs (80 to 90 atoms): 31 to 1,552 s each on 16 vCPUs (AMD EPYC, Intel Xeon).", "r²SCAN+rVV10 single point on a slab in our DFT code, with a search for lower electronic states, 2 runs (80 to 90 atoms): 170 to 498 s each on 16 vCPUs (AMD EPYC, Intel Xeon).", "optB88-vdW single point on a slab in our DFT code, with a search for lower electronic states, 2 runs (80 to 90 atoms): 45 to 90 s each on 16 vCPUs (AMD EPYC).", "RPBE single point on a slab in our DFT code, with a search for lower electronic states, 2 runs (80 to 90 atoms): 39 to 107 s each on 16 vCPUs (AMD EPYC, Intel Xeon).", "searches for saddles and their ends with a learned potential, and not DFT (90 atoms): 21 s on one shared H100.", "rev-vdW-DF2 force constants of an adsorbate by finite differences in our DFT code, 2 runs (90 atoms): 641 to 1,036 s each on 16 vCPUs (AMD EPYC, Intel Xeon)."]}